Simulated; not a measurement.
{"property": "XPS core-level shifts at a defect", "host": "zinc-blende InP", "formula": "InP", "space_group": "F-43m", "defect": "C on a site of P next to a vacancy of P", "symbol": "C_P–v_P(+2)", "charge": 2, "series": ["Core-level shifts of C in zinc-blende InP", "Core-level shifts of the host's atoms around a guest on a site of P next to a vacancy of P in zinc-blende InP"], "method": "Every value is calculated by DFT, and not measured, in the plane-wave PAW program VASP 6.6.1. The cell has 216 sites, on a lattice from r²SCAN in our DFT code, with one mean-value k-point, a cutoff of 410 eV and the PAW files C, In and P_GW. The In that gets a hole has In_d instead, whose d shell is in the valence, both with the hole and without, but not in the relaxation or the table of atoms. The start is the lowest state of this charge in an earlier search of many sites, shapes and spins, in r²SCAN and HSE06. Its relaxation is in the meta-GGA r²SCAN, as a closed shell. That state's bonds, charges and core levels are used to choose at most three atoms, within 5.5 Å of the defect. On that structure, r²SCAN, the screened hybrid HSE06 and the GGA PBEsol give each one's binding energy as the difference of two total energies (ΔSCF), without and with a whole core hole. Its electron leaves the cell, the valence electrons relax, and the atoms and the other core electrons are held. The hole has no spin, and there is no spin–orbit coupling. Such an energy holds a constant of the PAW file, so only its shift is given, from a reference in the same supercell. Our own code aligns each cell with the perfect one by its far atoms' core levels, and takes out the potential of a charged defect's images, as Kumagai and Oba's point charges (Phys. Rev. B 89, 195205) in the crystal's calculated static permittivity. Bader charges are from critic2, with the smooth valence density summed in the whole density's basins, so they can differ from all-electron ones. The warm-ups start from neutral atoms' density, which in a charged cell draws a harmless warning from VASP's mixer (BRMIX).", "definitions": "A positive shift is to a higher binding energy. It's that between two peaks of one sample, with one Fermi level, in the limit of few defects. A defect that moves the Fermi level also moves all the peaks together, which isn't counted. A charged defect's own potential is counted, with no screening by free carriers or by a nearby defect of the other sign. The initial-state part is from the Kohn–Sham core level in the ground state, and the screening part is the rest, which is negative where the electrons screen the hole better than at the reference. The final state is the one that an SCF with a closed shell reached, and there are no satellites, widths or intensities. Few atoms lie beside a dilute defect, so a shift doesn't show that its peak could be seen. A small v is a vacancy.", "lab_check": "This method missed its lab check, whose mark was a mean miss of 25%. On 36 shifts of a host's atom with one or two known bonds changed, r²SCAN's mean miss was 0.63 eV, or 56% of the measured shifts' mean size (59% in HSE06 and 52% in PBEsol). Of the 34 that were measured at 0.3 eV or more, it gave 33 the right sign and 1 almost no shift, but it gave the smaller shift of Si–H in silicon the wrong sign. All are lines of O, C, Si, Ge or As, so no metal's line was checked, and none was measured at a lone defect in a bulk crystal. They are of the same bond at a surface, at an interface or in a film, where its strain, screening and charge differ. Our shift was too large in 13 of the 14 where our defect was charged (mostly O–H), and too small in 15 of the 22 where it was neutral. On 6 shifts between two forms of a guest, mostly in heavily doped or implanted samples, r²SCAN's mean miss was 2.55 eV (89%), with every sign right. Most of that miss is from two shifts in SiO₂ between forms of opposite charge, which it made about 2.5 times too large.", "known_error": "In our tests in r²SCAN, a cell about twice as large moved 35 shifts at 16 charged defects by a mean 0.02 eV (1.5% of their mean size) and at most 0.08, and 12 shifts at 6 neutral ones by a mean 0.04 eV (6%) and at most 0.15, at a deep defect in silicon. A cutoff of 600 eV with harder PAW files for the light elements moved 20 shifts by a mean 0.01 eV (0.7%). Like atoms' core levels in the perfect cells differ by up to 0.04 eV, and mostly by under 0.01, so a shift of under 0.1 eV means little. Searching 61 defects again, with three times the random moves, found a lower state at 7 of their 183 stable charges (4%).", "notes": ["With one k-point, atoms that should be alike beside a deep defect in silicon can differ in their places and shifts, and the most shifted of them is the one given. This host's narrow gap probably gives it the same error.", "In our tests on a few gas molecules, the frozen core of this PAW file for P made P 2p shifts about 8% larger than all-electron ΔSCF's in PySCF."], "lines": [{"line": "C 1s", "atom": "C1", "which": "the defect's own C", "neighbours_in_r²SCAN": "4 In at 2.17 to 2.27 Å", "Bader_charge_in_r²SCAN_e": -1.14, "against": "the line of C_P(-1) in the same crystal", "shift_eV": {"r²SCAN": 0.82, "HSE06": 0.85, "PBEsol": 0.78}, "agreement_between_methods": "The three methods agree on the sign. They span 0.07 eV, or 9% of their mean size.", "parts_in_r²SCAN_eV": {"initial_state": 0.83, "screening": -0.01}, "alignment_and_images_included_in_r²SCAN_eV": 0.48, "reference_sites_in_r²SCAN": [{"neighbours": "4 In at 2.23 Å", "Bader_charge_e": -1.15}]}, {"line": "In 3d", "atom": "In2", "which": "the In whose bonds the defect changes most, or one of several such, which is on or near a site of its own, 2.2 Å from the nearest part of the defect", "neighbours_in_r²SCAN": "1 C at 2.17 Å, 2 P at 2.55 Å and 1 In at 3.38 Å", "Bader_charge_in_r²SCAN_e": 0.83, "against": "the line of In in the perfect crystal", "shift_eV": {"r²SCAN": 0.71, "HSE06": 0.77, "PBEsol": 0.68}, "agreement_between_methods": "The three methods agree on the sign. They span 0.09 eV, or 12% of their mean size.", "parts_in_r²SCAN_eV": {"initial_state": 0.69, "screening": 0.02}, "alignment_and_images_included_in_r²SCAN_eV": 0.28, "reference_sites_in_r²SCAN": [{"neighbours": "4 P at 2.56 Å", "Bader_charge_e": 0.82}]}, {"line": "P 2p", "atom": "P20", "which": "of the P at and around the defect, the one with the largest initial-state shift, which is on or near a site of its own, 4.2 Å from the nearest part of the defect", "neighbours_in_r²SCAN": "4 In at 2.49 to 2.61 Å", "Bader_charge_in_r²SCAN_e": -0.81, "against": "the line of P in the perfect crystal", "shift_eV": {"r²SCAN": 0.62, "HSE06": 0.64, "PBEsol": 0.58}, "agreement_between_methods": "The three methods agree on the sign. They span 0.06 eV, or 10% of their mean size.", "parts_in_r²SCAN_eV": {"initial_state": 0.64, "screening": -0.02}, "alignment_and_images_included_in_r²SCAN_eV": 0.25, "reference_sites_in_r²SCAN": [{"neighbours": "4 In at 2.56 Å", "Bader_charge_e": -0.82}]}], "structure_in_r²SCAN": {"shape": "One C lies on a 4-fold site of P, with 4 In at 2.17 to 2.27 Å. A 4-fold site of P is empty, 4.27 Å from the C. Of the host's other atoms, these have drawn together: In–In from 4.18 to 3.38 Å.", "largest_force_eV_per_Å": 0.02, "triplet_above_the_closed_shell_at_this_structure_and_k_point_eV": 1.14, "nearest_and_most_shifted_atoms": {"columns": "atom, x, y and z (Å from the defect's middle), Bader charge (e), and initial-state shift (eV; C 1s, In 3d and P 2p) from its own site in the perfect crystal, or for one of the defect's own atoms from its reference. The initial-state shifts of In are rough here, with the d shell frozen, which has moved them by up to 0.6 eV, or more than their size", "rows": ["C1 -0.003 -1.510 1.511 -1.14 +0.83", "In2 1.552 -0.443 0.443 +0.83 +0.70", "In3 -1.249 -0.182 2.795 +0.91 +0.21", "In4 -1.249 -2.795 0.182 +0.91 +0.21", "In5 1.301 -2.828 2.828 +0.88 +0.14", "In6 -1.794 3.281 0.297 +0.76 +1.08", "In7 -1.794 -0.297 -3.280 +0.76 +1.08", "In8 1.802 3.315 -3.315 +0.76 +1.11", "P9 -2.898 -1.431 4.347 -0.82 +0.21", "P10 -2.898 -4.347 1.431 -0.82 +0.21", "P11 -0.011 -4.382 4.382 -0.82 +0.20", "P12 2.907 -1.472 4.352 -0.83 +0.22", "P13 2.907 -4.352 1.472 -0.83 +0.22", "P14 -2.901 1.396 1.493 -0.81 +0.57", "P15 -2.901 -1.493 -1.396 -0.81 +0.57", "P16 -0.015 1.444 4.374 -0.82 +0.28", "P17 -2.975 4.488 -1.548 -0.81 +0.63", "P18 2.988 1.463 -4.490 -0.81 +0.64", "P19 2.988 4.491 -1.462 -0.81 +0.64", "P20 -0.044 4.501 -4.501 -0.81 +0.64"]}, "references": {"C_P(-1)": "One C lies on a 4-fold site of P, with 4 In at 2.23 Å."}, "primitive_cell_Å": ["2.9534 -2.9534 0.0000", "-2.9534 0.0000 -2.9533", "2.9534 2.9534 0.0000"], "supercell_matrix": [[-3, -6, -3], [-3, 0, 3], [-3, 0, -3]], "nearest_image_Å": 17.7}, "run_times": ["r²SCAN relaxation in VASP, with core levels and a triplet's single point, 2 runs (215 to 216 atoms): 1,358 to 1,451 s each on 16 vCPUs (AMD EPYC, Intel Xeon).", "r²SCAN relaxation of the perfect cell in VASP, with core levels (216 atoms): 463 s on 16 vCPUs (Intel Xeon).", "r²SCAN single point in VASP, and its Bader charges in critic2, 3 runs (215 to 216 atoms): 436 to 872 s each on 16 vCPUs (AMD EPYC).", "r²SCAN single points without a core hole and with each, in VASP, from a semilocal warm-up, 5 runs (215 to 216 atoms): 1,281 to 2,511 s each on 16 vCPUs (AMD EPYC, Intel Xeon).", "HSE06 single point without a core hole, in VASP, from a semilocal warm-up, 5 runs (215 to 216 atoms): 1,694 to 3,471 s each on 16 vCPUs (AMD EPYC, Intel Xeon).", "HSE06 single point with a core hole, in VASP, from a semilocal warm-up, 6 runs (215 to 216 atoms): 2,378 to 3,434 s each on 16 vCPUs (AMD EPYC, Intel Xeon).", "PBEsol single points without a core hole and with each, in VASP, from a semilocal warm-up, 5 runs (215 to 216 atoms): 497 to 1,385 s each on 16 vCPUs (AMD EPYC, Intel Xeon).", "PBEsol single point without a core hole, in VASP, from a semilocal warm-up (216 atoms): 196 s on 16 vCPUs (Intel Xeon)."]}